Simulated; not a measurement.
{"formula": "Hf2Ni3AuAl2", "space_group": "P3m1", "property": "plasma frequency and Fermi velocity", "method": {"name": "r²SCAN", "program": "The DFT code and BoltzTraP2 26.3.1", "known_error": "In our tests on 28 metals, its plasma frequencies missed the measured ones by 13% in the median and were mostly too high, most of all in the magnets Fe and FeSn, at 1.7 and 2.6 times the measured."}, "notes": ["BoltzTraP2 interpolated the bands from 198 irreducible k-points. The sums over the Fermi surface are at 300 K, without spin–orbit coupling. The plasma frequency is Drude's, unscreened. All electrons are taken to have one mean free path λ, which isn't calculated. Correlations that make electrons heavier are left out."], "structure": {"cell": {"a": 4.138, "c": 8.184}, "sites": [["Hf", "1a", 0, 0, 0], ["Hf", "1b", "1/3", "2/3", 0.4704], ["Ni", "1a", 0, 0, 0.3156], ["Ni", "1a", 0, 0, 0.6413], ["Ni", "1b", "1/3", "2/3", 0.1527], ["Au", "1b", "1/3", "2/3", 0.8206], ["Al", "1c", "2/3", "1/3", 0.2391], ["Al", "1c", "2/3", "1/3", 0.6974]], "relaxed_in": "r²SCAN", "starting_structure": "a calculated one from the Open Quantum Materials Database"}, "values": {"plasma_frequency_eV": 3.49, "rms_fermi_velocity_1e5_m_per_s": 5.62, "resistivity_times_mean_free_path_1e-16_ohm_m2": 23.4, "lowest_plasma_frequency_eV": 1.47, "highest_plasma_frequency_eV": 4.14, "resistivity_times_mean_free_path_along_best_axis_1e-16_ohm_m2": 16.6, "resistivity_times_mean_free_path_along_worst_axis_1e-16_ohm_m2": 123}, "ground_state": {"method": "r²SCAN", "program": "dft", "energy_above_hull_meV_per_atom": 2, "magnetic_order": "none"}, "notes_on_the_results": {"notes": ["The plasma frequency is 4.14 eV in the ab plane and 1.47 along c, with a root mean square of 3.49. On their own k-mesh, these sums have 0.22 states per eV and atom at the Fermi level.", "The resistivity times λ is 16.6 × 10⁻¹⁶ Ω m² in the ab plane and 123 along c, with a harmonic mean of 23.4."]}, "run_times": {"this_property": ["r²SCAN single point with band energies (8 atoms, 450 k-points, bands at 84 k-points): 21 s on 4 vCPUs (AMD EPYC).", "r²SCAN single point with band energies, 2 runs (8 atoms, 450 k-points): 11 s (bands at 198 k-points) and 18 s (bands at 320 k-points) on 16 vCPUs (AMD EPYC).", "BoltzTraP2, band interpolation and Boltzmann transport, 2 runs (8 atoms, 6 bands): 4 s (84 irreducible k-points) and 5 s (198 irreducible k-points) on 4 vCPUs (AMD EPYC).", "Together these used 9.7 vCPU-minutes."]}}